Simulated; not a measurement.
{"formula": "Ba2TiSe4", "space_group": "Pnma", "property": "refractive index and optical absorption", "method": {"name": "r²SCAN+rVV10 by independent particles, moved to HSE06's gap, without excitons, local fields, phonons or spin–orbit coupling", "program": "dft", "known_error": "In our tests on 54 crystals with direct gaps over 1.2 eV, it missed the refractive index measured below the gap by 3% on average, while Abbe numbers were about a quarter too high, and absorption near the edge was often only half the measured."}, "notes": ["The onsets share the error of HSE06's gap. In our tests on 150 semiconductors to which it gave 1 to 4 eV, HSE06 missed the measured gap by 0.3 eV on average, and was up to about 1 eV too narrow in ionic ones.", "The remaining notes are on the crystal's structure and ground state.", "The gap in r²SCAN+rVV10 is typically 20 to 30% too narrow, by our tests."], "caution": "The crystal's structure or ground state is in some doubt; see the notes after the results.", "structure": {"cell": {"a": 9.431, "b": 7.07, "c": 12.819}, "sites": [["Ba", "4c", 0.0262, 0.25, 0.1695], ["Ba", "4c", 0.3704, 0.25, 0.9184], ["Ti", "4c", 0.2724, 0.25, 0.573], ["Se", "4c", 0.0226, 0.25, 0.9054], ["Se", "4c", 0.1915, 0.25, 0.398], ["Se", "8d", 0.1648, 0.5114, 0.6519]], "relaxed_in": "r²SCAN+rVV10", "starting_structure": "a guess, made by putting other elements into another crystal's structure, and relaxing or resizing it with learned potentials"}, "values": {"refractive_index_at_long_wavelengths": 2.51, "electronic_permittivity": 6.32, "refractive_index_at_589_nm": 2.81, "refractive_index_at_589_nm_by_polarisation": {"along a": 2.8, "along b": 2.87, "along c": 2.74}, "birefringence_at_long_wavelengths": 0.072, "birefringence_at_589_nm": 0.131, "abbe_number": null, "onset_of_direct_absorption_at_1_per_μm_eV": 2.59, "onset_above_band_gap_eV": 0.24, "onset_of_direct_absorption_at_10_per_μm_eV": 2.79, "direct_absorption_at_589_nm_per_μm": 0, "efficiency_of_an_ideal_solar_cell_0.5_μm_thick_by_direct_absorption_percent": 9.9}, "ground_state": {"method": "r²SCAN+rVV10", "program": "dft", "energy_above_hull_meV_per_atom": 10, "magnetic_order": "none"}, "notes_on_the_results": {"notes": ["Every transition is moved up by 0.44 eV, which makes the least direct gap 2.36 eV, as in HSE06. That is also its band gap.", "The transition across r²SCAN+rVV10's least direct gap, at Γ, is forbidden or nearly so: its Kane energy 2|p|²/m is under 0.01 eV. The first transition at that point whose mean Kane energy is 1 eV or more lies 0.45 eV higher.", "Some polarisation reaches 1 per μm at 2.57 eV, and at 2.67 eV all of them do, a spread of 0.10 eV. By axis, it is first reached at 2.67 eV along a, 2.57 eV along b and 2.66 eV along c.", "Up to 9 eV, the mean ε₂, smoothed by 0.1 eV, has peaks of 7.2 at 3.7 eV and 6.2 at 6.0 eV.", "The mean index rises by 0.4162 from 656 to 486 nm, for an Abbe number of 4.3, which doesn't count, since the crystal absorbs at or near those wavelengths.", "Sunlight (AM1.5G) offers 8.1 mA/cm² above the band gap of 2.36 eV, of which a film 500 nm thick on a mirror, with no reflection at its front, absorbs 5.3. With only the radiative loss of a perfect absorber with that gap, a film's efficiency would be 9.9%.", "The remaining notes are on the crystal's structure and ground state.", "The crystal lies 10 meV per atom above another structure of this formula, one from Alexandria in space group P2_1/m."]}, "run_times": {"this_property": ["HSE06 single point with band energies (28 atoms, 12 k-points, bands at 6 k-points): 57 s on 32 vCPUs (Intel Xeon).", "r²SCAN+rVV10 single point with independent-particle optics (28 atoms, 24 k-points, 401 bands, k·p interpolation between the k-points): 3.1 min on 16 vCPUs (Intel Xeon).", "r²SCAN+rVV10 single point with independent-particle optics (28 atoms, 24 k-points, 1 k-point for the optics, 113 empty bands): 57 s on 16 vCPUs (Intel Xeon).", "Together these used 95 vCPU-minutes."]}}